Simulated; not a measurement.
{"formula": "Hf3Au2Al4", "space_group": "C2/m", "property": "Mössbauer parameters", "of": {"nucleus": "197Au"}, "method": {"name": "r²SCAN", "program": "dft", "known_error": "Those of linear gold(I) were 11 to 38% too small, and those of square-planar gold(III) up to 1.9 mm/s off, most of all where the measured one is near zero."}, "notes": ["Spin–orbit coupling is left out, which can move the gradients at and beside Hf and Au. In our tests it moved some heavy elements' by next to nothing, and Bi's in Bi₂Se₃ by over half.", "The line was fitted to shifts from −1.47 to +2.45 mm/s, so one outside that range may be further off."], "values": {"sites": {"Au": {"isomer_shift_mm_per_s": null, "quadrupole_splitting_mm_per_s": 1.03, "Vzz_1e21_V_per_m2": 9.72, "asymmetry": 0.1, "Vzz_axis": "at 81° to its shortest bond (to Al)"}}}, "structure": {"cell": {"a": 9.888, "b": 4.431, "c": 8.32, "beta": 118.64}, "sites": [["Hf", "2a", 0, 0, 0], ["Hf", "4i", 0.3434, 0, 0.3229], ["Au", "4i", 0.3757, 0, 0.7127], ["Al", "4i", 0.0702, 0, 0.4012], ["Al", "4i", 0.2758, 0, 0.9414]], "relaxed_in": "r²SCAN", "starting_structure": "a calculated one from the Alexandria database"}, "ground_state": {"method": "r²SCAN", "program": "dft", "energy_above_hull_meV_per_atom": 55, "magnetic_order": "none"}, "notes_on_the_results": {"notes": ["The parameters are for atoms at rest. Velocities are for the γ ray of 77.3 keV. The splitting has the sign of eQVzz, for the ground level's tabulated quadrupole moment Q of +547 mb (Stone, IAEA, INDC(NDS)-0833, 2021).", "At Au the isomer shift comes out as +4.24 mm/s.", "By Löwdin's projections in the DFT code, Au's d orbitals hold 9.49 electrons, and dxy + dx²−y² − (dxz + dyz)/2 − dz² is −0.06, with z along the axis of Vzz. These counts move charge from anions to cations, so they compare only between sites with like neighbours, and to about 0.03 electron. A positive imbalance makes Vzz more positive, but uneven p orbitals, which aren't counted, often outweigh it.", "The isomer shift is against a source in Pt, from the density at the nucleus by a straight line that is fitted to the measured shifts of 12 sites. It misses those by nearly a fifth of their range, so the shift isn't given as a value."]}, "run_times": {"this_property": ["r²SCAN single point with electric field gradients (9 atoms, 2,700 k-points): 41 s on 16 vCPUs (Intel Xeon).", "r²SCAN single point with electric field gradients on a coarser k-mesh as a check (9 atoms, 1,176 k-points): 73 s on 4 vCPUs (Intel Xeon).", "r²SCAN single point (9 atoms, 576 k-points): 15 s on 16 vCPUs (AMD EPYC).", "Together these used 20 vCPU-minutes."]}}